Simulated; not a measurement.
{"series": "A free film of a compound in the phase polar orthorhombic (Pca2₁) with (111) faces, 5 layers of cations thick, at its crystal's own lattice, with 1 × (NH2⁻ added on the polarisation's positive face and H⁺ added on its negative one) in the cell", "what_changes": "the compound", "about": "These values are gathered from the members' own records, and the series may have further members that aren't given here. A pair of members is compared in the methods that have both. The methods disagree on it if two put it in opposite orders, each by more than any stated margin, and it's otherwise too close to tell if one is within that margin. Signs are counted likewise. A percentage is null where the mean size is within the margin. Agreement between methods doesn't show that they're right.", "quantities": [{"quantity": "the mean surface energy of its two faces, against free NH3 at 0 K, in J/m²", "methods_and_checks": ["Single points, in VASP unless another code is named, on r²SCAN+rVV10 structures that the learned potential PET-MAD searched, at 0 K with static nuclei. One-shot HSE06 is HSE06's energy and levels on r²SCAN+rVV10's orbitals, without self-consistency. It hasn't been checked against measurements. A search with twice the effort, from another seed, found a lower form, by over 0.02 J/m², in 3 of 34 films with an ending or moved ions that keep their phase. The largest gain was 0.09 J/m², or 8% of their mean surface energy. The records give the forms so found, but a film with no such start may have missed as much."], "members": [{"member": "HfO2", "r²SCAN+rVV10": 1.364, "r²SCAN": 1.146, "PBEsol": 1.071, "LDA": 1.24, "one-shot HSE06": 1.048}, {"member": "ZrO2", "r²SCAN+rVV10": 1.248, "r²SCAN": 1.05, "PBEsol": 1.005, "LDA": 1.17, "one-shot HSE06": 0.993}, {"member": "Hf0.5Zr0.5O2", "r²SCAN+rVV10": 1.306, "r²SCAN": 1.098, "PBEsol": 1.038, "LDA": 1.205, "one-shot HSE06": 1.024}], "agreement": {"margin": 0.02, "all methods": {"on_each_member's_sign": {"agree": 3, "disagree": 0}, "on_each_pair's_order": {"agree": 3, "disagree": 0}}, "r²SCAN against r²SCAN+rVV10": {"on_each_member's_sign": {"agree": 3, "disagree": 0}, "on_each_pair's_order": {"agree": 3, "disagree": 0}, "mean_difference": -0.208, "mean_absolute_difference_as_percent_of_the_mean_size": 15.9, "mean_absolute_difference_in_changes_between_members_as_percent_of_their_mean_size": 17.2}, "PBEsol against r²SCAN+rVV10": {"on_each_member's_sign": {"agree": 3, "disagree": 0}, "on_each_pair's_order": {"agree": 3, "disagree": 0}, "mean_difference": -0.268, "mean_absolute_difference_as_percent_of_the_mean_size": 20.5, "mean_absolute_difference_in_changes_between_members_as_percent_of_their_mean_size": 43.1}, "LDA against r²SCAN+rVV10": {"on_each_member's_sign": {"agree": 3, "disagree": 0}, "on_each_pair's_order": {"agree": 3, "disagree": 0}, "mean_difference": -0.101, "mean_absolute_difference_as_percent_of_the_mean_size": 7.7, "mean_absolute_difference_in_changes_between_members_as_percent_of_their_mean_size": 39.7}, "one-shot HSE06 against r²SCAN+rVV10": {"on_each_member's_sign": {"agree": 3, "disagree": 0}, "on_each_pair's_order": {"agree": 3, "disagree": 0}, "mean_difference": -0.284, "mean_absolute_difference_as_percent_of_the_mean_size": 21.8, "mean_absolute_difference_in_changes_between_members_as_percent_of_their_mean_size": 52.6}}}, {"quantity": "the film's energy over the compound's usual crystal, against free NH3 at 0 K, in meV per cation", "methods_and_checks": ["Single points, in VASP unless another code is named, on r²SCAN+rVV10 structures that the learned potential PET-MAD searched, at 0 K with static nuclei. One-shot HSE06 is HSE06's energy and levels on r²SCAN+rVV10's orbitals, without self-consistency. It hasn't been checked against measurements. A search with twice the effort, from another seed, found a lower form, by over 0.02 J/m², in 3 of 34 films with an ending or moved ions that keep their phase. The largest gain was 0.09 J/m², or 8% of their mean surface energy. The records give the forms so found, but a film with no such start may have missed as much."], "members": [{"member": "HfO2", "r²SCAN+rVV10": 427.1, "r²SCAN": 382.9, "PBEsol": 360.1, "LDA": 396.3, "one-shot HSE06": 365.6}, {"member": "ZrO2", "r²SCAN+rVV10": 391.3, "r²SCAN": 349.9, "PBEsol": 339.4, "LDA": 374.1, "one-shot HSE06": 346.1}, {"member": "Hf0.5Zr0.5O2", "r²SCAN+rVV10": 408.5, "r²SCAN": 365.7, "PBEsol": 349.2, "LDA": 384.7, "one-shot HSE06": 356.3}], "agreement": {"margin": 3.0, "all methods": {"on_each_member's_sign": {"agree": 3, "disagree": 0}, "on_each_pair's_order": {"agree": 3, "disagree": 0}}, "r²SCAN against r²SCAN+rVV10": {"on_each_member's_sign": {"agree": 3, "disagree": 0}, "on_each_pair's_order": {"agree": 3, "disagree": 0}, "mean_difference": -42.8, "mean_absolute_difference_as_percent_of_the_mean_size": 10.5, "mean_absolute_difference_in_changes_between_members_as_percent_of_their_mean_size": 7.8}, "PBEsol against r²SCAN+rVV10": {"on_each_member's_sign": {"agree": 3, "disagree": 0}, "on_each_pair's_order": {"agree": 3, "disagree": 0}, "mean_difference": -59.4, "mean_absolute_difference_as_percent_of_the_mean_size": 14.5, "mean_absolute_difference_in_changes_between_members_as_percent_of_their_mean_size": 42.2}, "LDA against r²SCAN+rVV10": {"on_each_member's_sign": {"agree": 3, "disagree": 0}, "on_each_pair's_order": {"agree": 3, "disagree": 0}, "mean_difference": -23.9, "mean_absolute_difference_as_percent_of_the_mean_size": 5.9, "mean_absolute_difference_in_changes_between_members_as_percent_of_their_mean_size": 38.0}, "one-shot HSE06 against r²SCAN+rVV10": {"on_each_member's_sign": {"agree": 3, "disagree": 0}, "on_each_pair's_order": {"agree": 3, "disagree": 0}, "mean_difference": -53.0, "mean_absolute_difference_as_percent_of_the_mean_size": 13.0, "mean_absolute_difference_in_changes_between_members_as_percent_of_their_mean_size": 45.5}}}, {"quantity": "the film's gap, in eV", "methods_and_checks": ["Single points, in VASP unless another code is named, on r²SCAN+rVV10 structures that the learned potential PET-MAD searched, at 0 K with static nuclei. One-shot HSE06 is HSE06's energy and levels on r²SCAN+rVV10's orbitals, without self-consistency. The crystals' ionisation energies in HSE06, one-shot or self-consistent, against 9 from photoemission on oxides and GaN: 7% off on average (our mark is 10%), and 3 are too large in size; the changes between them are 71% off (mark 50%), and 24 of 27 go the right way. This missed our marks. A search with twice the effort, from another seed, found a lower form, by over 0.02 J/m², in 3 of 34 films with an ending or moved ions that keep their phase. The largest gain was 0.09 J/m², or 8% of their mean surface energy. The records give the forms so found, but a film with no such start may have missed as much. With hydrogen on the faces, the levels depend on which of several nearly tied arrangements is lowest. In 33 of our first 94 watered films with several forms, those within 0.1 eV of each other differed by over 0.5 eV in the vacuum's step, and by up to 1.9 eV, or 30% of an ionisation energy. One-shot gaps are wider than self-consistent ones by 10% in TiO2, 32% in CeO2, and within 5% of them in our other compounds that had both."], "members": [{"member": "HfO2", "r²SCAN+rVV10": 4.36, "one-shot HSE06": 5.54}, {"member": "ZrO2", "r²SCAN+rVV10": 3.99, "one-shot HSE06": 5.15}, {"member": "Hf0.5Zr0.5O2", "r²SCAN+rVV10": 4.01, "one-shot HSE06": 5.18}], "agreement": {"margin": 0.05, "one-shot HSE06 against r²SCAN+rVV10": {"on_each_member's_sign": {"agree": 3, "disagree": 0}, "on_each_pair's_order": {"agree": 2, "disagree": 0, "too_close_to_tell": 1}, "mean_difference": 1.17, "mean_absolute_difference_as_percent_of_the_mean_size": 28.4, "mean_absolute_difference_in_changes_between_members_as_percent_of_their_mean_size": 5.4}}}, {"quantity": "the crystal's ionisation energy through the film's faces, as their mean, in eV", "methods_and_checks": ["Single points, in VASP unless another code is named, on r²SCAN+rVV10 structures that the learned potential PET-MAD searched, at 0 K with static nuclei. One-shot HSE06 is HSE06's energy and levels on r²SCAN+rVV10's orbitals, without self-consistency. The crystals' ionisation energies in HSE06, one-shot or self-consistent, against 9 from photoemission on oxides and GaN: 7% off on average (our mark is 10%), and 3 are too large in size; the changes between them are 71% off (mark 50%), and 24 of 27 go the right way. This missed our marks. A search with twice the effort, from another seed, found a lower form, by over 0.02 J/m², in 3 of 34 films with an ending or moved ions that keep their phase. The largest gain was 0.09 J/m², or 8% of their mean surface energy. The records give the forms so found, but a film with no such start may have missed as much. With hydrogen on the faces, the levels depend on which of several nearly tied arrangements is lowest. In 33 of our first 94 watered films with several forms, those within 0.1 eV of each other differed by over 0.5 eV in the vacuum's step, and by up to 1.9 eV, or 30% of an ionisation energy. One-shot gaps are wider than self-consistent ones by 10% in TiO2, 32% in CeO2, and within 5% of them in our other compounds that had both."], "members": [{"member": "HfO2", "r²SCAN+rVV10": 6.59, "one-shot HSE06": 7.34}, {"member": "ZrO2", "r²SCAN+rVV10": 6.5, "one-shot HSE06": 7.24}, {"member": "Hf0.5Zr0.5O2", "r²SCAN+rVV10": 6.52, "one-shot HSE06": 7.27}], "agreement": {"margin": 0.05, "one-shot HSE06 against r²SCAN+rVV10": {"on_each_member's_sign": {"agree": 3, "disagree": 0}, "on_each_pair's_order": {"agree": 2, "disagree": 0, "too_close_to_tell": 1}, "mean_difference": 0.747, "mean_absolute_difference_as_percent_of_the_mean_size": 11.4, "mean_absolute_difference_in_changes_between_members_as_percent_of_their_mean_size": 11.1}}}, {"quantity": "the energy of the change from the bare film, against free NH3 at 0 K, in eV for each pair of charges", "methods_and_checks": ["Single points, in VASP unless another code is named, on r²SCAN+rVV10 structures that the learned potential PET-MAD searched, at 0 K with static nuclei. One-shot HSE06 is HSE06's energy and levels on r²SCAN+rVV10's orbitals, without self-consistency. It hasn't been checked against measurements. A search with twice the effort, from another seed, found a lower form, by over 0.02 J/m², in 3 of 34 films with an ending or moved ions that keep their phase. The largest gain was 0.09 J/m², or 8% of their mean surface energy. The records give the forms so found, but a film with no such start may have missed as much."], "members": [{"member": "HfO2", "r²SCAN+rVV10": -2.24, "r²SCAN": -1.996, "PBEsol": -1.971, "LDA": -2.402, "one-shot HSE06": -1.733}, {"member": "ZrO2", "r²SCAN+rVV10": -1.945, "r²SCAN": -1.705, "PBEsol": -1.633, "LDA": -2.081, "one-shot HSE06": -1.44}, {"member": "Hf0.5Zr0.5O2", "r²SCAN+rVV10": -2.022, "r²SCAN": -1.788, "PBEsol": -1.77, "LDA": -2.182, "one-shot HSE06": -1.536}], "agreement": {"margin": 0.03, "all methods": {"on_each_member's_sign": {"agree": 3, "disagree": 0}, "on_each_pair's_order": {"agree": 3, "disagree": 0}}, "r²SCAN against r²SCAN+rVV10": {"on_each_member's_sign": {"agree": 3, "disagree": 0}, "on_each_pair's_order": {"agree": 3, "disagree": 0}, "mean_difference": 0.239, "mean_absolute_difference_as_percent_of_the_mean_size": 11.6, "mean_absolute_difference_in_changes_between_members_as_percent_of_their_mean_size": 3.4}, "PBEsol against r²SCAN+rVV10": {"on_each_member's_sign": {"agree": 3, "disagree": 0}, "on_each_pair's_order": {"agree": 3, "disagree": 0}, "mean_difference": 0.278, "mean_absolute_difference_as_percent_of_the_mean_size": 13.4, "mean_absolute_difference_in_changes_between_members_as_percent_of_their_mean_size": 20.3}, "LDA against r²SCAN+rVV10": {"on_each_member's_sign": {"agree": 3, "disagree": 0}, "on_each_pair's_order": {"agree": 3, "disagree": 0}, "mean_difference": -0.153, "mean_absolute_difference_as_percent_of_the_mean_size": 7.4, "mean_absolute_difference_in_changes_between_members_as_percent_of_their_mean_size": 8.8}, "one-shot HSE06 against r²SCAN+rVV10": {"on_each_member's_sign": {"agree": 3, "disagree": 0}, "on_each_pair's_order": {"agree": 3, "disagree": 0}, "mean_difference": 0.499, "mean_absolute_difference_as_percent_of_the_mean_size": 24.1, "mean_absolute_difference_in_changes_between_members_as_percent_of_their_mean_size": 7.1}}}, {"quantity": "the mean surface stress, in N/m", "methods_and_checks": ["Single points, in VASP unless another code is named, on r²SCAN+rVV10 structures that the learned potential PET-MAD searched, at 0 K with static nuclei. One-shot HSE06 is HSE06's energy and levels on r²SCAN+rVV10's orbitals, without self-consistency. It hasn't been checked against measurements. A search with twice the effort, from another seed, found a lower form, by over 0.02 J/m², in 3 of 34 films with an ending or moved ions that keep their phase. The largest gain was 0.09 J/m², or 8% of their mean surface energy. The records give the forms so found, but a film with no such start may have missed as much."], "members": [{"member": "HfO2", "r²SCAN+rVV10": 4.12}, {"member": "ZrO2", "r²SCAN+rVV10": 3.76}, {"member": "Hf0.5Zr0.5O2", "r²SCAN+rVV10": 3.97}]}, {"quantity": "the vacuum's level beside the polarisation's negative face, over that beside its positive one, in eV", "methods_and_checks": ["Single points, in VASP unless another code is named, on r²SCAN+rVV10 structures that the learned potential PET-MAD searched, at 0 K with static nuclei. One-shot HSE06 is HSE06's energy and levels on r²SCAN+rVV10's orbitals, without self-consistency. It hasn't been checked against measurements. A search with twice the effort, from another seed, found a lower form, by over 0.02 J/m², in 3 of 34 films with an ending or moved ions that keep their phase. The largest gain was 0.09 J/m², or 8% of their mean surface energy. The records give the forms so found, but a film with no such start may have missed as much. With hydrogen on the faces, the levels depend on which of several nearly tied arrangements is lowest. In 33 of our first 94 watered films with several forms, those within 0.1 eV of each other differed by over 0.5 eV in the vacuum's step, and by up to 1.9 eV, or 30% of an ionisation energy."], "members": [{"member": "HfO2", "r²SCAN+rVV10": -0.15, "r²SCAN": -0.15, "PBEsol": -0.12, "LDA": -0.09}, {"member": "ZrO2", "r²SCAN+rVV10": -0.05, "r²SCAN": -0.05, "PBEsol": -0.03, "LDA": -0.01}, {"member": "Hf0.5Zr0.5O2", "r²SCAN+rVV10": -0.21, "r²SCAN": -0.21, "PBEsol": -0.17, "LDA": -0.15}], "agreement": {"margin": 0.05, "all methods": {"on_each_member's_sign": {"agree": 2, "disagree": 0, "too_close_to_tell": 1}, "on_each_pair's_order": {"agree": 2, "disagree": 0, "too_close_to_tell": 1}}, "r²SCAN against r²SCAN+rVV10": {"on_each_member's_sign": {"agree": 2, "disagree": 0, "too_close_to_tell": 1}, "on_each_pair's_order": {"agree": 3, "disagree": 0}, "mean_difference": 0.0, "mean_absolute_difference_as_percent_of_the_mean_size": 0.0, "mean_absolute_difference_in_changes_between_members_as_percent_of_their_mean_size": 0.0}, "PBEsol against r²SCAN+rVV10": {"on_each_member's_sign": {"agree": 2, "disagree": 0, "too_close_to_tell": 1}, "on_each_pair's_order": {"agree": 2, "disagree": 0, "too_close_to_tell": 1}, "mean_difference": 0.03, "mean_absolute_difference_as_percent_of_the_mean_size": 22.0, "mean_absolute_difference_in_changes_between_members_as_percent_of_their_mean_size": 12.5}, "LDA against r²SCAN+rVV10": {"on_each_member's_sign": {"agree": 2, "disagree": 0, "too_close_to_tell": 1}, "on_each_pair's_order": {"agree": 3, "disagree": 0}, "mean_difference": 0.0533, "mean_absolute_difference_as_percent_of_the_mean_size": 39.0, "mean_absolute_difference_in_changes_between_members_as_percent_of_their_mean_size": 12.5}}}, {"quantity": "the polar shift in the film's middle, as a percentage of the crystal's", "methods_and_checks": ["Single points, in VASP unless another code is named, on r²SCAN+rVV10 structures that the learned potential PET-MAD searched, at 0 K with static nuclei. One-shot HSE06 is HSE06's energy and levels on r²SCAN+rVV10's orbitals, without self-consistency. It hasn't been checked against measurements. A search with twice the effort, from another seed, found a lower form, by over 0.02 J/m², in 3 of 34 films with an ending or moved ions that keep their phase. The largest gain was 0.09 J/m², or 8% of their mean surface energy. The records give the forms so found, but a film with no such start may have missed as much. With hydrogen on the faces, the levels depend on which of several nearly tied arrangements is lowest. In 33 of our first 94 watered films with several forms, those within 0.1 eV of each other differed by over 0.5 eV in the vacuum's step, and by up to 1.9 eV, or 30% of an ionisation energy."], "members": [{"member": "HfO2", "r²SCAN+rVV10": 104.0}, {"member": "ZrO2", "r²SCAN+rVV10": 104.0}, {"member": "Hf0.5Zr0.5O2", "r²SCAN+rVV10": 105.0}]}]}